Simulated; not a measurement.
{"title": "Diffusion of K through Ta, by vacancies", "series": ["Guests in Ta, on the host's site", "K in elemental metals, on the host's site"], "method": "Plane-wave PAW DFT in our DFT code, in a neutral periodic cell of the ideal crystal, of fixed size, at 0 K, with no zero-point energy or spin–orbit coupling. The learned potential PET-OMat-S 1.0 proposed starting structures, and gives none of the values. r²SCAN relaxed them with quicker settings: a 2×2×2 k-mesh, a smearing of 0.2 eV, coarser grids, larger cores for a host's late metals, and plane waves that fade out around 390 eV. r²SCAN's energies are single points at those structures, on a 5×5×5 mesh (interpolated from a coarser one) with that cutoff at 390 eV and a search for lower electronic and magnetic states, and are extrapolated from a smearing of 0.1 eV to none. PBEsol, RPBE and optB86b-vdW gave single points on the coarse mesh, with spin only where r²SCAN has moments and with those structures stretched to each one's own lattice, and take r²SCAN's correction for the mesh. Tantalum has 13 valence electrons.", "search": "The potential found 3 forms and tried 16 paths between them. r²SCAN then made 4 relaxations, screened the saddles that could matter by single points, and made 1 climbing-image elastic band, from bent starts. No saddle's vibrations were calculated. The search allows one vacancy, within 5.2 Å of the guest, and at most one host atom on a wrong site, so it leaves out clusters of vacancies. This is diffusion through the perfect lattice, while in a real film grain boundaries are often much faster.", "definitions": "The migration barrier is the highest saddle of the lowest path found on which the guest can travel without end, over the defect's lowest form. The pair has to travel as a whole, so the vacancy must also get round the guest, or leave it and come back. A binding energy is positive where the two attract. The activation energies are the highest saddle over the lone guest on its site, with and without the cost of making the vacancy, and hold at low temperature while few guests are paired. But where a vacancy costs less than the binding energy, most guests on these sites are paired in equilibrium, so the one with equilibrium vacancies counts from the pair, and equals the migration barrier. Clusters aren't allowed for. A guest that prefers another sort of site has to pay that difference too. A removed host atom joins the host. A relaxation volume is by how much the defect would swell a free crystal, and directions are on the conventional cell's three axes.", "known_errors": "Against measurements, the main method's activation energies were 7% off on average (0.23 eV, and at worst 32% too low, for Pt in Pt) for self-diffusion in 9 metals, and 6% off on average (0.22 eV, and at worst 17% too high, for Al in Zr) for 14 solutes in Ni, W, Ti and Zr. Differences between guests in one host were off by 0.28 eV, which is 74% of their mean size, and 10 of the 11 over 0.3 eV had the right sign. That misses our mark for the differences. The barrier wasn't checked apart from the other terms. In tests, a final mesh 1.6 times as dense moved 9 barriers by 0.01 eV on average (0.4% of their size, and 0.03 eV at most), and 21 vacancies' formation energies by 0.03 eV on average (1.4% of their size, and 0.13 eV at most). Cells of twice the size moved 14 barriers by 0.09 eV on average (3.0% of their size, and 0.39 eV at most), and 12 vacancies' formation energies by 0.07 eV on average (2.3% of their size, and 0.29 eV at most). VASP in our DFT code's place moved 7 barriers by 0.01 eV on average (0.3% of their size, and 0.02 eV at most), and 4 vacancies' formation energies by 0.01 eV on average (0.3% of their size, and 0.02 eV at most). The search can miss a lower path or form. Of 53 routes that a test searched again, twice as hard and with other potentials, 4 ended with a saddle or a resting form over 0.1 eV lower, and 2 with one that much higher, by up to 23% of the barrier. Binding energies are less sure in proportion. The denser mesh moved 7 of them by 0.03 eV on average (9% of their size, and 0.06 eV at most), and the larger cells moved 10 by 0.04 eV (10%, and 0.14 eV at most).", "doubts": ["Some of these results are doubtful; see the notes after them."], "host": {"name": "Ta", "structure": "body-centred cubic", "space_group": "Im-3m (229)", "r²SCAN lattice constants, Å": [3.305, 3.305, 3.305], "r²SCAN bulk modulus, GPa": 201, "supercell": "108 sites, at least 14.02 Å from their images"}, "values": {"migration barrier, eV": {"r²SCAN": 1.49, "PBEsol": 1.46, "RPBE": 1.36, "optB86b-vdW": 1.41}, "vacancy's formation energy, eV": {"r²SCAN": 3.17, "PBEsol": 3.27, "RPBE": 2.95, "optB86b-vdW": 3.19}, "activation energy with equilibrium vacancies, eV": {"r²SCAN": 2.93, "PBEsol": 3.04, "RPBE": 2.71, "optB86b-vdW": 2.96}, "binding energy of the lowest pair, eV": {"r²SCAN": 1.73, "PBEsol": 1.7, "RPBE": 1.59, "optB86b-vdW": 1.64}, "activation energy at a fixed concentration of vacancies, eV": {"r²SCAN": -0.24, "PBEsol": -0.24, "RPBE": -0.24, "optB86b-vdW": -0.23}, "r²SCAN binding energy of a pair 4.67 Å apart, partly with the quicker settings, eV": 0.27, "the path's highest hop that moves the guest": {"in which": "an atom of Ta moves 2.4 Å and the guest moves 1.3 Å", "its top over the lowest pair, eV": {"r²SCAN": 1.49, "PBEsol": 1.46, "RPBE": 1.36, "optB86b-vdW": 1.41}}, "directions": "That barrier is for travel in all three dimensions.", "agreement": "r²SCAN, PBEsol, RPBE and optB86b-vdW put the migration barrier from 1.36 to 1.49 eV, a spread of 9% of r²SCAN's value."}, "rates": {"about": "Each is log₁₀ of a rate in s⁻¹, as ν exp(−E/kT) with that functional's energy. ν is 2.6 THz, the frequency in a sine-shaped well of the limiting hop's r²SCAN height, length and mass. That leaves out the entropy and the number of equivalent hops, which can add two or more decades, and an error of 0.1 eV is 0.75 decades at 400 °C.", "one pair's passages over the highest saddle": {"100 °C": {"r²SCAN": -7.8, "PBEsol": -7.4, "RPBE": -5.9, "optB86b-vdW": -6.6}, "400 °C": {"r²SCAN": 1.2, "PBEsol": 1.4, "RPBE": 2.3, "optB86b-vdW": 1.9}, "800 °C": {"r²SCAN": 5.4, "PBEsol": 5.5, "RPBE": 6.0, "optB86b-vdW": 5.8}}, "one guest atom's, with equilibrium vacancies": {"100 °C": {"r²SCAN": -27.2, "PBEsol": -28.6, "RPBE": -24.2, "optB86b-vdW": -27.5}, "400 °C": {"r²SCAN": -9.5, "PBEsol": -10.3, "RPBE": -7.9, "optB86b-vdW": -9.7}, "800 °C": {"r²SCAN": -1.3, "PBEsol": -1.8, "RPBE": -0.3, "optB86b-vdW": -1.5}}}, "the lowest form, in r²SCAN": {"form": "The guest lies off the sites, 1.42 Å from the nearest. Empty sites: Ta (1.4 Å from the guest), Ta (1.4 Å from the guest).", "guest's nearest atoms' distances, Å": {"Ta": [2.91, 2.92, 2.92, 2.92, 2.93, 2.93, 3.55, 3.55, 3.56, 3.56, 3.56, 3.57]}, "guest's Bader charge, e": 0.47, "guest's Bader volume, Å³": 15.4, "guest's moment, μB": 0.0, "relaxation volume, Å³": 1.5, "atoms around the guest (x y z from it, Å)": "Ta 2.64 -0.87 0.87; Ta -2.65 0.86 -0.86; Ta -0.86 2.65 0.87; Ta -0.86 -0.87 -2.65; Ta 0.85 0.86 2.66; Ta 0.85 -2.66 -0.87; Ta 2.44 2.45 0.81; Ta 2.44 -0.81 -2.45"}, "the highest saddle, in r²SCAN": {"on a hop in which": "an atom of Ta moves 2.4 Å and the guest moves 1.3 Å", "guest's nearest atoms' distances, Å": {"Ta": [2.9, 2.9, 2.98, 3.05, 3.08, 3.14, 3.15, 3.17, 3.2, 3.23, 3.3, 3.6, 3.61, 3.69]}, "guest's Bader charge, e": 0.45, "guest's Bader volume, Å³": 14.4, "guest's moment, μB": 0.0, "relaxation volume, Å³": 2.1, "atoms around the guest (x y z from it, Å)": "Ta 1.49 2.06 1.39; Ta -2.05 -1.51 1.38; Ta 1.52 -1.54 -2.05; Ta -1.94 1.93 1.35; Ta -0.22 0.21 3.06; Ta 1.43 1.91 -2.05; Ta -1.90 -1.45 -2.05; Ta 2.16 -2.19 0.74; Ta 3.17 0.28 -0.30; Ta -0.29 -3.20 -0.31; Ta -1.88 1.86 -1.98"}, "path": {"about": "Energies here are r²SCAN's with the quicker settings, over form A, which is the lowest with the final ones. These hops can be repeated without end, and each round advances the guest by 0.95 Å along [1 -1 -1] on average.", "forms": {"A": {"energy, eV": 0.0, "form": "The guest lies off the sites, 1.42 Å from the nearest. Empty sites: Ta (1.4 Å from the guest), Ta (1.4 Å from the guest)."}, "B": {"energy, eV": 1.46, "form": "The guest is on a site of Ta, 0.14 Å from its centre. Empty site: Ta (4.5 Å from the guest)."}}, "hops": [{"from": "A", "to": "B", "in which": "an atom of Ta moves 2.4 Å and the guest moves 1.3 Å", "top, eV": 1.53}, {"from": "B", "to": "A", "in which": "an atom of Ta moves 2.4 Å and the guest moves 1.3 Å", "top, eV": 1.53}]}, "notes_on_the_results": {"doubts": ["In r²SCAN the guest and a vacancy on the Ta sites still attract by 0.27 eV when 4.67 Å apart. If that comes from the cell's size, that site's solution, binding and activation energies are off by up to as much."]}, "run_times": ["r²SCAN relaxation of the perfect supercell, in our DFT code (108 atoms): 93 s on 16 vCPUs (AMD EPYC).", "r²SCAN single points at the full cutoff, on the fine mesh with a search for lower electronic states, and on the coarse mesh, in our DFT code, 2 runs (107 to 108 atoms): 811 to 995 s each on 16 vCPUs (AMD EPYC).", "single points in PBEsol, RPBE, optB86b-vdW, in our DFT code, 2 runs (107 to 108 atoms): 147 to 170 s each on 8 vCPUs (AMD EPYC).", "relaxations of a reference crystal or molecule in each functional, in our DFT code, 4 runs (1 to 2 atoms): 5 to 15 s each on 8 vCPUs (AMD EPYC).", "a search for forms and paths with the learned potential PET-OMat-S 1.0, which only proposes structures (107 atoms): 100 s on 8 vCPUs (Intel Xeon).", "a stretch of the search for the lowest path, which is many r²SCAN relaxations and elastic bands, in our DFT code (107 atoms): 45 s on one H100.", "r²SCAN single points at the full cutoff, on the fine mesh with a search for lower electronic states, and on the coarse mesh, in our DFT code, 3 runs (107 to 108 atoms): 39 to 42 s each on one H100.", "single points in PBEsol, RPBE, optB86b-vdW, in our DFT code, 2 runs (107 to 108 atoms): 10 to 24 s each on one H100.", "a search for single sites' forms with the learned potential PET-OMat-S 1.0, which only proposes structures, 2 runs (107 to 108 atoms): 53 to 107 s each on 4 vCPUs (AMD EPYC).", "r²SCAN relaxations of one site, in our DFT code, 2 runs (107 to 108 atoms): 90 to 220 s each on 8 vCPUs (AMD EPYC, AMD EPYC 9755)."]}